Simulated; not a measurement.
{"formula": "CsAcMo2O8", "space_group": "P-3m1", "property": "lattice thermal conductivity", "of": {"temperature_K": 300}, "method": {"name": "the phonons' Boltzmann equation with three-phonon, four-phonon and isotope scattering, and wave-like tunnelling between branches, on forces from r²SCAN", "program": "The DFT code, phono3py 4.13 and FourPhonon 1.3, with our own scripts for the force constants", "known_error": "In our tests near 300 K, some in PBEsol, crystals that were too anharmonic for this method or had imaginary modes came out at 0.3 to 4 times the measured value."}, "notes": ["The crystal is taken as perfectly ordered, and any mixing of its elements on one kind of site, as in a solid solution, would usually lower the conductivity, and greatly if their masses differ widely.", "An element's sites are numbered in the order in which the structure lists them.", "Ac is taken as one isotope, and the defects that radioactive decay leaves in a real crystal, which lower its conductivity, are left out.", "Wavevectors q are in the reciprocal axes of the conventional cell.", "The vibrations are calculated without spin–orbit coupling, which can shift them with such heavy atoms.", "The remaining notes are on the crystal's structure and ground state.", "In a wide-gap oxide of Ti, V, Nb, Ta, Mo or W, the gap in r²SCAN is typically 0 to 15% below the measured edge of absorption, by our tests."], "caution": "Some of these results are doubtful; see the notes after them.", "structure": {"cell": {"a": 6.225, "c": 8.456}, "sites": [["Cs", "1a", 0, 0, 0], ["Ac", "1b", 0, 0, 0.5], ["Mo", "2d", "1/3", "2/3", 0.2424], ["O", "2d", "1/3", "2/3", 0.0388], ["O", "6i", 0.1772, 0.8228, 0.3121]], "relaxed_in": "r²SCAN", "starting_structure": "a calculated one from the Alexandria database"}, "values": {"conductivity_W_per_m_K": null}, "ground_state": {"method": "r²SCAN", "program": "dft", "energy_above_hull_meV_per_atom": 44, "magnetic_order": "none"}, "notes_on_the_results": {"notes": ["The conductivity isn't settled, since at 300 K the calculated widths of its phonons are on average 56.2% of their frequencies, counting none as over 100%, and we trust this perturbation theory only up to 8%. Without four-phonon scattering, whose calculated rates are unsure once they are so high, the mean width would be 11.9%. The fitted force constants give no imaginary phonon.", "The solution itself came to 0.65 W/(m K), as a mean over directions. That and the figures below may be far off, and count as no values. In our tests, crystals that were too anharmonic mostly came out at 0.4 to 0.9 times their measured conductivities, but CuI at 4 times. The force constants were fitted to the forces in 90 randomly displaced supercells, with Born charges found by perturbation theory with r²SCAN.", "By direction, the solution came to 0.64 W/(m K) in the plane of a and b, and 0.67 along c.", "The heat capacity is 1.37 MJ/(m³ K). In displacements as large as classical thermal motion's, the cubic forces are 16% of the harmonic ones. The strongest bonds set that figure, which says little of a loosely held atom. Over all the modes, most of which carry little heat, the phonons' widths are on average 56.2% of their frequencies, and would be 11.9% without four-phonon scattering. Four-phonon collisions make 80% of the scattering of those that carry the heat.", "Half of the heat is carried by phonons below 96 cm⁻¹, and nine tenths below 821, in a spectrum that reaches 964 and whose widest gap runs from 363 to 782. Half is carried by free paths of over 0.25 nm, in modes that hold 7.5% of the heat capacity. Half is carried by phonons that are faster than 1.2 km/s, and half by those that live longer than 0.21 ps. These medians follow whichever modes still carry the heat, so more scattering can raise them.", "By frequency, in steps of 100 cm⁻¹ from zero, the shares of the heat are 51, 11, 6, 20, 0, 0, 0, 1 and 11%, with 1% above 900. By branch, counted from the lowest at each wavevector, the first 6 carry 7, 12, 11, 6, 8 and 1%, and the other 30 together 55%.", "These are the 8 modes with the largest shares of the heat on this mesh of 847 wavevectors, each with its number of equivalent wavevectors, its frequency, speed and lifetime, and their joint share: branch 3 at q = (1/11, 0, 0), ×6, 18 cm⁻¹, 3.1 km/s, 1.5 ps, 6.6%; branch 2 at q = (1/11, 0, 0), ×6, 8 cm⁻¹, 1.4 km/s, 1.9 ps, 1.6%; branch 1 at q = (1/11, 0, 0), ×6, 8 cm⁻¹, 1.4 km/s, 1.8 ps, 1.5%; branch 2 at q = (1/11, 1/11, 1/7), ×12, 17 cm⁻¹, 1.7 km/s, 0.83 ps, 1.5%; branch 2 at q = (1/11, 0, 1/7), ×6, 12 cm⁻¹, 1.5 km/s, 1.5 ps, 1.4%; branch 32 at q = (1/11, 1/11, 1/7), ×12, 844 cm⁻¹, 6.7 km/s, 0.17 ps, 1.2%; branch 3 at q = (0, 0, 1/7), ×2, 14 cm⁻¹, 2.4 km/s, 0.84 ps, 0.8%; branch 2 at q = (0, 1/11, 1/7), ×6, 13 cm⁻¹, 1.1 km/s, 1.4 ps, 0.7%. The modes nearest Γ also stand for the longer waves that the mesh misses, so their shares, and those of the lowest frequencies, depend on the mesh. The four-phonon rates are sampled at random, so the lifetime and share of a mode that is scattered mostly that way can be far off.", "It would be 54% higher without four-phonon scattering, the same with one isotope of each element, and the same by relaxation times. Tunnelling between modes gives 94% of it, or 0.61 W/(m K), which is left out of the shares of the heat above. In grains of 100 nm, whose walls scatter every phonon, it is 0.65 W/(m K), or 100% as much. That includes 0.61 W/(m K) of tunnelling, which was calculated again with the walls' scattering added to the modes' widths. Of the heat in those grains, tunnelling aside, half is carried below 97 cm⁻¹ and nine tenths below 821, and the lowest three branches carry 30%. With tunnelling, the conductivity within such a grain is 0.64 W/(m K) along a, 0.64 along b and 0.67 along c. Tunnelling isn't calculated again for the mean values without four-phonon scattering and with one isotope of each element, but is held at 0.61 W/(m K).", "By the fitted force constants, the lowest optical mode at Γ is 29 cm⁻¹, moving the atoms mostly perpendicular to c, with 68% of its kinetic energy on Cs, 15% on Ac and 15% on O; and the lowest mode of the waves that double the cell, at L, is 11 cm⁻¹, moving the atoms mostly perpendicular to c, with 71% of its kinetic energy on Cs and 23% on O (21% on O2). Under 40 cm⁻¹ the fit can be off by tens of cm⁻¹, and can hide a weak instability. A mode can be low because its atoms are heavy, so these shares needn't show which atom is held most loosely.", "At 300 K its phonons are strongly damped. Heat then also shifts their frequencies, which is left out, and can change the value by a third or more. The widths and the four-phonon share may be too high, and the conductivity too low, since the crystal has stiff bonds, with phonons up to 964 cm⁻¹, and where such bonds swing, as in a molecular ion, this method can overstate four-phonon scattering.", "In its harmonic spectrum, by frozen waves, a mode at Γ or on the zone's boundary is too soft, beside the calculation's noise, to be sure of its frequency or that it's real.", "The remaining notes are on the crystal's structure and ground state.", "The crystal lies 44 meV per atom above another structure of this formula, one built by analogy with a form of CsPrMo₂O₈, in space group Pccm."]}, "run_times": {"this_property": ["Drawing of randomly displaced supercells: 1 s on 4 vCPUs (AMD EPYC).", "r²SCAN single point, 42 runs (60 atoms): from 18 s (4 k-points) to 90 s (6 k-points) on 16 vCPUs, summing to 31 min.", "r²SCAN single point, 52 runs: from 72 s (36 atoms, 4 k-points) to 3.0 min (60 atoms, 2 k-points) on 4 vCPUs (Intel Xeon), summing to 1.9 h.", "r²SCAN DFPT permittivity and Born charges with their ground state (12 atoms, 36 k-points, 48-point k-mesh for the field's response in a reduced basis, 192-point k-mesh for the sum of the electric susceptibility): 2.5 min on 16 vCPUs (Intel Xeon).", "phono3py and FourPhonon, phonon Boltzmann transport with three-phonon scattering and randomly sampled four-phonon processes, after a fit of force constants to given forces (12 atoms, 847 three-phonon q-points): 4.6 min on 16 vCPUs (AMD EPYC).", "Together these used 18 vCPU-hours."]}}